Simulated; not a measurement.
{"layers_of": "CH", "formula": "CH", "series": "Only the coverage changes.", "face": "RhAl(110)", "about": "Part of a network of reactions for the thermal atomic layer deposition of RhAl on itself. The slab was cut from the crystal at rev-vdW-DF2's lattice (a = 2.990 Å), and is 6.4 Å thick, with its lowest 50% of atoms held and Al and Rh outermost. In rev-vdW-DF2 it had the lowest surface energy of 8 endings of 5 low-index faces that aren't polar, each in its smallest cell, at chemical potentials midway between those of the film's equilibria with its two neighbouring solids. In rev-vdW-DF2's tests of this slab with Cl, CO and an adatom, a finer k-mesh than the energies' moved an energy of adsorption by up to 0.04 eV (2.3%), a wider cell (where the site was the same) by 0.009 eV (0.5%), and more held layers by 0.06 eV (3.7%), where the percentages are of those energies' mean size.", "method": "Plane-wave PAW DFT in our DFT code. rev-vdW-DF2 made the structures and vibrations, from starts that learned potentials proposed, and r²SCAN+rVV10, optB88-vdW and RPBE are single points on those structures. optB88-vdW is close kin to rev-vdW-DF2, so their agreement shows little. RPBE has no dispersion, so it binds large fragments too weakly, to the slab and to each other. A star marks what is adsorbed. Energies are electronic, with no zero-point energy unless they say so. PET-MAD ran with D3 dispersion. The slab is Al32Rh32, with its lowest 32 atoms held, in a cell of 1.01 nm² by 22.5 Å, with a dipole correction. Its k-mesh is 2×2 shifted for structures and 3×3 for energies, which are extrapolated from a Gaussian smearing of 0.2 eV. Each energy had a search for lower electronic states. rev-vdW-DF2's also tested for a magnet, and the other methods have spin only where it found one. Each layer is the lowest that was found with every copy whole and touching the slab, and with no atom of the slab over about 1.8 Å from its site. It has to repeat with the cell, so an order that doesn't fit is missed. Copies may not come within bonding distance, of about 1.25 single bonds, except by metal, Si or B atoms, or as bare P. Nothing here tests a layer against breaking up, or against a compound of the film.", "known_errors": ["Against 9 binding energies of H, O and small molecules on Ru, Rh and Ir, derived from measurements, the mean absolute error was 0.33 eV (29% of the mean size) in rev-vdW-DF2, 0.49 (43%) in r²SCAN+rVV10, 0.33 (29%) in optB88-vdW and 0.29 (25%) in RPBE. In rev-vdW-DF2, all of them were too strong. RPBE's error is mostly that of NH₃ and two alkanes, which it binds too weakly or not at all. In rev-vdW-DF2, 7 differences between them of over 0.2 eV (0.61 on average) were 25% off, and 100% had the right sign. So rev-vdW-DF2 missed our pass mark (0.2 eV and 25%, with differences under 50% off and 85% right in sign). Trends between faces are barely tested. No measured case had a halogen, a precursor or a large ligand, or was on Mo or a compound.", "Against the 7 densest layers seen in vacuum on Ru and Rh, the mean absolute error was 0.10 of a layer (17% of the mean size) in rev-vdW-DF2, 0.14 (23%) in r²SCAN+rVV10, 0.10 (17%) in optB88-vdW and 0.08 (14%) in RPBE. Ours end where one more molecule binds by under 30 kT, partly at assumed temperatures, and Cl's and Br's were 56% and 31% too dense in rev-vdW-DF2, though slow sticking may limit the measured ones. Against 2 measured falls of binding with coverage on Ru, the mean absolute error was 0.18 eV (41% of the mean size) in rev-vdW-DF2, 0.15 (34%) in r²SCAN+rVV10, 0.18 (40%) in optB88-vdW and 0.07 (16%) in RPBE. So rev-vdW-DF2 met our pass mark (20% in the layers, and 0.2 eV and 50% in the falls). No measured case was of a large ligand, or on Mo or a compound.", "For 42 random fragments and faces, a search twice as long from another seed differed by 0.010 eV a copy on average over 216 counts (4% of their mean change with coverage), and 0.24 at worst, where no atom of the slab had moved by over 0.8 Å. Where one had, it was 0.037 eV a copy on average over 69 counts (11% of their mean change with coverage), and 0.23 at worst.", "In 54 random cases with no spin in the narrower cells, VASP's r²SCAN+rVV10 gave the changes in a copy's mean energy with coverage within 0.011 eV of this program's on average (2.4% of their mean size), and 0.05 eV at worst."], "search": "At each count the learned potential PET-MAD began 80 to 96 relaxations, of ordered and random arrangements and of changes to the lowest. Another learned potential also ranked the lowest, with short anneals. DFT relaxed up to 4 of each count, and a lower one may exist.", "reaction": "CH4(g) → CH* + 1.5 H2(g)", "how_to_read": "A further copy's energy is the mean for those added since the row before. Structures have z from the clean slab's highest atom. Distances between copies leave out H. Only the last listed copy vibrates, with everything else still, and it needn't be a typical one.", "clean_face_in_rev-vdW-DF2": {"sides_Å": [[10.36, 0.0], [-3.45, 9.76]], "repeats_of_its_smallest_cell": 8, "work_function_eV": 5.05, "highest_atoms_Å": "Al 6.90 6.10 -2.19; Al 1.73 6.10 -2.19; Al 5.18 3.66 -2.19; Al 8.63 1.22 -2.19; Al 0.00 3.66 -2.19; Al 3.45 1.22 -2.19; Al 3.45 8.54 -2.19; Al -1.73 8.54 -2.19; Rh 4.32 6.10 -2.25; Rh -0.86 6.10 -2.25; Rh 2.59 3.66 -2.25; Rh 6.04 1.22 -2.25; Rh 7.77 3.66 -2.25; Rh 0.86 1.22 -2.25; Rh 0.86 8.54 -2.25; Rh 6.04 8.54 -2.25; Al 5.18 7.32 0.00; Al 0.00 7.32 0.00; Al 3.45 4.88 0.00; Al 6.91 2.44 0.00; Al -1.72 4.88 0.00; Al 1.73 2.44 0.00; Al 5.18 0.00 0.00; Al 0.00 0.00 0.00; Rh 6.04 4.88 -0.18; Rh 0.87 4.88 -0.19; Rh 4.32 2.44 -0.19; Rh 7.77 0.00 -0.19; Rh -0.86 2.44 -0.18; Rh 2.59 0.00 -0.19; Rh 2.59 7.32 -0.19; Rh -2.59 7.32 -0.19"}, "layers": [{"copies": 1, "per_nm²": 1.0, "each_further_copy_eV": {"rev-vdW-DF2": 1.77, "r²SCAN+rVV10": 1.83, "optB88-vdW": 1.74, "RPBE": 2.19, "range": "0.45 eV, 24% of their mean size (0.09 eV without RPBE)", "signs": "agree"}, "in_rev-vdW-DF2": {"copies_by_their_bonds": {"C to 2 Al and 2 Rh": 1}, "bonds_to_the_slab_Å": {"C–Al": "1.96", "C–Rh": "2.31"}, "mean_bader_charge_e": -1.43, "work_function_eV": 4.95, "largest_move_of_a_slab_atom_Å": 0.24, "the_last_copy's_wavenumbers_cm-1": "250 445 590 646 721 2992", "structure_Å": "C 7.77 3.66 0.94; H 7.76 3.66 2.04"}}, {"copies": 4, "per_nm²": 4.0, "each_further_copy_eV": {"rev-vdW-DF2": 1.83, "r²SCAN+rVV10": 1.91, "optB88-vdW": 1.8, "RPBE": 2.26, "range": "0.46 eV, 24% of their mean size (0.11 eV without RPBE)", "signs": "agree"}, "mean_of_all_copies_eV": {"rev-vdW-DF2": 1.81, "r²SCAN+rVV10": 1.89, "optB88-vdW": 1.79, "RPBE": 2.24}, "in_rev-vdW-DF2": {"copies_by_their_bonds": {"C to 2 Al and 2 Rh": 4}, "bonds_to_the_slab_Å": {"C–Al": "1.93 to 1.94", "C–Rh": "2.32"}, "to_the_nearest_other_copy_Å": "5.18", "mean_bader_charge_e": -1.44, "work_function_eV": 4.77, "largest_move_of_a_slab_atom_Å": 0.19, "the_last_copy's_wavenumbers_cm-1": "231 468 596 639 700 3021", "structure_Å": "C 0.86 8.54 0.96; H 0.86 8.54 2.05; C 6.04 8.54 0.96; H 6.04 8.54 2.05; C 2.59 3.66 0.96; H 2.59 3.66 2.05; C 7.77 3.66 0.96; H 7.77 3.66 2.05"}}, {"copies": 6, "per_nm²": 5.9, "each_further_copy_eV": {"rev-vdW-DF2": 2.37, "r²SCAN+rVV10": 2.54, "optB88-vdW": 2.4, "RPBE": 2.78, "range": "0.41 eV, 16% of their mean size (0.17 eV without RPBE)", "signs": "agree"}, "mean_of_all_copies_eV": {"rev-vdW-DF2": 2.0, "r²SCAN+rVV10": 2.11, "optB88-vdW": 1.99, "RPBE": 2.42}, "in_rev-vdW-DF2": {"copies_by_their_bonds": {"C to 2 Al and 2 Rh": 3, "C to 1 Al and 2 Rh": 2, "C to 2 Al and 1 Rh": 1}, "bonds_to_the_slab_Å": {"C–Al": "1.93 to 2.01", "C–Rh": "2.03 to 2.33"}, "to_the_nearest_other_copy_Å": "3.04 to 3.54", "mean_bader_charge_e": -1.2, "work_function_eV": 4.62, "largest_move_of_a_slab_atom_Å": 0.43, "the_last_copy_is_bonded": "C to 1 Al and 2 Rh", "the_last_copy's_wavenumbers_cm-1": "340 403 561 686 738 3018", "structure_Å": "C 2.56 3.69 0.99; H 2.56 3.72 2.09; C 6.07 8.54 1.04; H 6.08 8.55 2.14; C 7.78 3.64 0.87; H 7.73 3.59 1.97; C -1.23 6.88 1.25; H -1.38 7.07 2.32; C 3.04 8.82 1.19; H 3.29 8.64 2.24; C 3.89 0.94 1.18; H 3.62 1.10 2.23"}}, {"copies": 8, "per_nm²": 7.9, "each_further_copy_eV": {"rev-vdW-DF2": 2.22, "r²SCAN+rVV10": 2.44, "optB88-vdW": 2.25, "RPBE": 2.7, "range": "0.48 eV, 20% of their mean size (0.22 eV without RPBE)", "signs": "agree"}, "mean_of_all_copies_eV": {"rev-vdW-DF2": 2.05, "r²SCAN+rVV10": 2.19, "optB88-vdW": 2.05, "RPBE": 2.49}, "in_rev-vdW-DF2": {"copies_by_their_bonds": {"C to 1 Al and 2 Rh": 6, "C to 2 Al and 2 Rh": 2}, "bonds_to_the_slab_Å": {"C–Al": "1.89 to 1.98", "C–Rh": "2.05 to 2.28"}, "to_the_nearest_other_copy_Å": "2.99 to 3.00", "mean_bader_charge_e": -0.97, "work_function_eV": 4.37, "largest_move_of_a_slab_atom_Å": 0.73, "the_last_copy_is_bonded": "C to 1 Al and 2 Rh", "the_last_copy's_wavenumbers_cm-1": "369 400 566 692 786 3029", "structure_Å": "C -1.01 8.04 1.14; H -1.16 8.14 2.22; C 3.01 8.87 1.18; H 3.11 8.76 2.27; C 7.92 1.73 1.14; H 8.06 1.63 2.22; C -0.46 3.97 1.18; H -0.33 3.92 2.27; C 4.39 6.21 1.06; H 4.20 5.94 2.11; C 7.36 5.79 1.18; H 7.23 5.85 2.27; C 2.52 3.56 1.06; H 2.71 3.83 2.11; C 3.90 0.89 1.18; H 3.80 1.00 2.27"}}, {"copies": 10, "per_nm²": 9.9, "each_further_copy_eV": {"rev-vdW-DF2": 2.42, "r²SCAN+rVV10": 2.5, "optB88-vdW": 2.53, "RPBE": 2.83, "range": "0.41 eV, 16% of their mean size (0.11 eV without RPBE)", "signs": "agree"}, "mean_of_all_copies_eV": {"rev-vdW-DF2": 2.13, "r²SCAN+rVV10": 2.25, "optB88-vdW": 2.15, "RPBE": 2.56}, "in_rev-vdW-DF2": {"copies_by_their_bonds": {"C to 1 Al and 2 Rh": 8, "C to 2 Al and 2 Rh": 2}, "bonds_to_the_slab_Å": {"C–Al": "1.92 to 1.98", "C–Rh": "2.02 to 2.26"}, "to_the_nearest_other_copy_Å": "2.89 to 3.11", "mean_bader_charge_e": -0.89, "work_function_eV": 4.33, "largest_move_of_a_slab_atom_Å": 0.31, "the_last_copy_is_bonded": "C to 1 Al and 2 Rh", "the_last_copy's_wavenumbers_cm-1": "392 463 577 770 844 3009", "structure_Å": "C 4.79 3.94 1.05; H 5.02 3.77 2.12; C 3.85 8.12 1.23; H 3.66 8.23 2.30; C 2.92 1.46 1.23; H 3.09 1.31 2.30; C 7.89 3.84 1.14; H 7.87 3.80 2.23; C -1.18 8.16 1.23; H -1.28 8.23 2.32; C 1.18 6.49 1.23; H 1.28 6.42 2.32; C 0.53 3.42 1.23; H 0.36 3.57 2.30; C 6.50 6.53 1.23; H 6.70 6.42 2.30; C 5.92 1.04 1.14; H 5.94 1.08 2.23; C 9.02 0.94 1.06; H 8.79 1.11 2.12"}}], "denser_layers": "With 12 copies DFT's relaxations left no such layer: two copies came within bonding distance (1 start). So the last row is where the search ended, and a real layer may saturate before or after it.", "whether_the_methods_agree_on_further_copies": {"margin_eV": 0.05, "on_each_member's_sign": {"agree": 5, "disagree": 0}, "on_each_pair's_order": {"agree": 9, "disagree": 0, "too_close_to_tell": 1}}, "run_times": ["a search for a fragment's layers with the learned potential PET-MAD (96 atoms): 1,842 s on 16 vCPUs (AMD EPYC).", "anneals by molecular dynamics, and relaxations with a learned potential, and not DFT, 6 runs (66 to 88 atoms): 89 to 119 s each on one shared H100.", "relaxations with a learned potential, and not DFT, 6 runs (66 to 88 atoms): 1 to 2 s each on one shared H100.", "rev-vdW-DF2 relaxation of a slab in our DFT code, 19 runs (64 to 88 atoms): 21 to 174 s each on 16 vCPUs (AMD EPYC).", "rev-vdW-DF2 single point on a slab in our DFT code, with a search for lower electronic states, 7 runs (64 to 84 atoms): 12 to 295 s each on 16 vCPUs (AMD EPYC, Intel Xeon).", "r²SCAN+rVV10 single point on a slab in our DFT code, with a search for lower electronic states, 6 runs (64 to 84 atoms): 55 to 123 s each on 16 vCPUs (AMD EPYC).", "optB88-vdW single point on a slab in our DFT code, with a search for lower electronic states, 6 runs (64 to 84 atoms): 19 to 53 s each on 16 vCPUs (AMD EPYC, Intel Xeon).", "RPBE single point on a slab in our DFT code, with a search for lower electronic states, 6 runs (64 to 84 atoms): 16 to 34 s each on 16 vCPUs (AMD EPYC).", "rev-vdW-DF2 force constants of an adsorbate by finite differences in our DFT code, 5 runs (66 to 84 atoms): 109 to 173 s each on 16 vCPUs (AMD EPYC)."]}